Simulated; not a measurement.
{"formula": "Ga2ZrI6", "space_group": "R-3", "property": "orbital make-up of the electronic states", "method": {"name": "r²SCAN+rVV10, with Löwdin's projections of the states", "program": "our DFT code", "known_error": "In our tests on 61 crystals, our DFT code and VASP agreed within 0.05 eV on a centre and 1 point on a share nine times in ten, but another choice of orbitals often changes a share by 10 to 60% of itself, and typically moves a centre by 0.1 eV, or by 0.3 for an early metal's d and 0.7 for a metal's p."}, "notes": ["Our DFT code projects the states on free atoms' orbitals, made orthogonal by Löwdin's method, and our own script averages over energy, so counts and shares are approximate.", "A shell's centre is the mean energy of the middle 80% of its filled states, over all its element's atoms, and its marks are the means around their 10% and 90% points. Its count includes its share of the bonds, so a formally empty shell has one too.", "Energies are from the valence-band top, and states are counted down to −17 eV. A shell may have gaps between its marks, so its centre is a mean and needn't be a level. Weight in a distant band can pull a mark far out, and the centre too.", "The shares of the highest filled and the lowest empty state are means over any states that are degenerate with them. Those within 0.3 eV can differ, since a flatter band nearby can outweigh that state.", "The rest of the states lies in shells that aren't named, such as most elements' outer s, or in no orbital, as between the atoms. Most metals' empty p shells aren't projected on, so their neighbours' counts and shares take in part of that weight.", "These states are calculated without spin–orbit coupling, which would split I 5p.", "The remaining notes are on the crystal's structure and ground state.", "The gap of a halide in r²SCAN+rVV10 is typically 25 to 35% too narrow, by our tests."], "values": {"filled_shells": {"Ga 4s": {"electrons_per_atom": 1.9, "centre_eV": -3.81, "lower_mark_eV": -5.8, "upper_mark_eV": -0.4}, "Ga 4p": {"electrons_per_atom": 1.2, "centre_eV": null, "lower_mark_eV": null, "upper_mark_eV": -2.0}, "Zr 4d": {"electrons_per_atom": 2.7, "centre_eV": null, "lower_mark_eV": null, "upper_mark_eV": -0.9}, "I 5p": {"electrons_per_atom": 5.2, "centre_eV": -2.71, "lower_mark_eV": -4.4, "upper_mark_eV": -1.4}}, "shares_within_0.3_eV_of_the_valence_band_top_percent": {"I 5p": 59, "Ga 4s": 34, "Zr 4d": 4, "Ga 4p": 1, "the rest": 1}, "shares_within_0.3_eV_of_the_conduction_band_bottom_percent": {"Zr 4d": 78, "I 5p": 14, "Ga 4p": 4, "Ga 4s": 1, "the rest": 3}, "shares_of_the_highest_filled_state_percent": {"I 5p": 64, "Ga 4s": 35, "Ga 4p": 1, "the rest": 1}, "shares_of_the_lowest_empty_state_percent": {"Zr 4d": 83, "I 5p": 11, "Ga 4p": 4, "the rest": 3}}, "structure": {"cell": {"a": 7.708, "c": 19.737}, "sites": [["Ga", "6c", 0, 0, 0.3272], ["Zr", "3a", 0, 0, 0], ["I", "18f", -0.0179, 0.2943, 0.9157]], "relaxed_in": "r²SCAN+rVV10", "starting_structure": "a calculated one, made by putting other elements into a structure from the Materials Project or the Crystallography Open Database and relaxing it with the learned potential PET-OMat"}, "ground_state": {"method": "r²SCAN+rVV10", "program": "our DFT code", "energy_above_hull_meV_per_atom": 12, "magnetic_order": "none"}, "notes_on_the_results": {"notes": ["Part of Ga 4p lies far down, among the s bands, which pull its lower mark down to −12.9 eV, and can pull its centre too, which comes out at −4.67 eV, so neither is given as a value.", "Part of Zr 4d lies far down, among the s bands, which pull its lower mark down to −8.1 eV, and can pull its centre too, which comes out at −3.08 eV, so neither is given as a value."]}, "run_times": {"this_property": ["Our DFT code, r²SCAN+rVV10 single point with density of states (9 atoms, 4×4×4 k-mesh, 9×9×9 k-mesh for the density of states): 33 s on 16 vCPUs (Intel Xeon)."]}}